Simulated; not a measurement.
{"formula": "LaY6Se8", "space_group": "Fm-3m", "property": "Bader charges", "method": {"name": "r²SCAN+rVV10, with Bader's analysis of the density", "program": "our DFT code", "known_error": "In our tests on over 100 crystals, our DFT code's and VASP's mean charges of an element differed by 0.01 e in the median, and by about 0.3 e at most, in perchlorates, where our DFT code's match a calculation with all the electrons."}, "notes": ["Sites are numbered by element in the order of the structure's list, and are given only where an element's atoms differ by 0.05 e or more.", "A Bader charge is not an oxidation state: in a salt it's usually smaller, and in an alloy it also counts how the atoms share the space.", "Our own script averages the atoms' charges, and gives any maximum of the density on a bond between two like atoms of a non-metal or metalloid to those atoms.", "Electrons between the atoms, as in an electride, count as an atom's unless the density has a maximum there."], "values": {"mean_charges_e": {"La": 1.59, "Y": 1.76, "Se": -1.52}, "charges_of_unlike_sites_e": {"Se1": -1.66, "Se2": -1.47}, "mean_basin_volumes_Å3": {"La": 21.8, "Y": 16.0, "Se": 32.7}}, "structure": {"cell": {"a": 11.492}, "sites": [["La", "4a", 0, 0, 0], ["Y", "24d", 0, 0.25, 0.25], ["Se", "8c", 0.25, 0.25, 0.25], ["Se", "24e", 0.2616, 0, 0]], "relaxed_in": "r²SCAN+rVV10", "starting_structure": "a calculated one from the Alexandria database"}, "ground_state": {"method": "r²SCAN+rVV10", "program": "our DFT code", "energy_above_hull_meV_per_atom": 38, "magnetic_order": "none"}, "run_times": {"this_property": ["Our DFT code, r²SCAN+rVV10 single point with Bader charges (15 atoms, 6×6×6 k-mesh): 46 s on 4 vCPUs (Intel Xeon)."]}}